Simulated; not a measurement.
{"formula": "CH6Cl5Hg2N3", "space_group": "C222_1", "property": "relaxed structure and formation energy", "method": {"name": "r²SCAN+rVV10", "program": "dft", "known_error": "On molecular and organic crystals with hydrogen in our tests, none with a Hubbard U, it put 14 formation energies 0.1 eV per atom below their measured enthalpies, and made volumes 5% too small, on average. Its competing phases and elements may have used any of our builds. Put on one zero, their energies agreed within 0.13 meV per atom in nine of ten, but about one magnetic run in fifty ended in another state."}, "notes": ["A learned potential took the relaxation's first steps, and DFT finished it. No distortion of lower symmetry was looked for, except any that an order of spins or orbitals brings, so the crystal may be unstable against one.", "The values with spin–orbit coupling rest on a further run, with no atom moved. All the others leave it out.", "The hull is built from a list of measured and predicted phases of these elements, in the same method. Most of those were relaxed by a learned potential and then loosely by DFT, which in a few left the potential's cell as it was.", "The formation energy leaves out zero-point energy, which matters with so much hydrogen, and in our tests those of compounds rich in N–H bonds lay 0.06 to 0.19 eV per atom below their measured enthalpies.", "The groups are judged by their atoms' distances, and leave out bonds to metals.", "A label such as N1 counts that element's sites, in the structure's order.", "Our list of phases has no other structure of this formula, so none was compared.", "The relaxed crystal is itself among the listed phases, one from the Materials Project.", "The gap in r²SCAN+rVV10 is typically 20 to 30% too narrow, by our tests."], "values": {"formation_energy_eV_per_atom": -0.619, "energy_above_hull_meV_per_atom": 26, "cohesive_energy_eV_per_atom": 3.22, "band_gap_eV": 2.84, "gap_is_direct": false, "least_direct_gap_eV": 3.08, "density_g_per_cm3": 3.96, "volume_Å3_per_atom": 15.76, "magnetic_order": "none", "formation_energy_with_spin_orbit_eV_per_atom": -0.617, "band_gap_with_spin_orbit_eV": 2.81, "least_direct_gap_with_spin_orbit_eV": 3.07, "covalent_groups_of_non_metals_per_formula_unit": {"CH6N3": 1}, "dimensions_of_bonding": 1, "is_polar": false, "nearest_neighbours_Å": {"N–H": 1.01, "C–N": 1.33, "Hg–Cl": 2.34}, "neighbours": {"Hg": "5 Cl (2 at 2.34 to 2.36 and 3 at 2.88 to 3.20 Å, the nearest two 165° apart) [1 more Cl at 3.30 Å]", "C": "3 N at 1.33 Å", "N1 and N2": "2 H at 1.01 Å (116 to 117° apart) and 1 C at 1.33 Å", "H1, H2 and H3": "1 N at 1.01 Å, facing 1 Cl at 2.45 to 2.48 Å (N–H···Cl 142 to 161°)", "Cl1": "4 Hg (2 at 2.88 and 2 at 2.90 Å)", "Cl2": "2 Hg at 2.36 and 3.20 Å (98° apart)", "Cl3": "1 Hg at 2.34 Å"}, "shortest_distances_of_other_pairs_Å": {"Hg–Hg": 3.91}, "lowest_mixture_of_other_formulas": [{"formula": "NH4Cl", "space_group": "P-43m", "share_of_atoms": 0.529, "formation_energy_eV_per_atom": -0.706, "structure_is_from": "the Materials Project"}, {"formula": "HgCl2", "space_group": "Pnma", "share_of_atoms": 0.265, "formation_energy_eV_per_atom": -0.845, "structure_is_from": "the Materials Project"}, {"formula": "N2", "space_group": "P4_2/mnm", "share_of_atoms": 0.088, "formation_energy_eV_per_atom": -0.047, "structure_is_from": "the Materials Project"}, {"formula": "HgCl", "space_group": "I4/mmm", "share_of_atoms": 0.059, "formation_energy_eV_per_atom": -0.738, "structure_is_from": "the Materials Project"}, {"formula": "C", "share_of_atoms": 0.059}], "energy_above_that_mixture_meV_per_atom": 26}, "structure": {"cell": {"a": 3.906, "b": 15.044, "c": 18.242}, "sites": [["Hg", "8c", 0.1603, 0.1341, 0.4628], ["C", "4b", 0, 0.3833, 0.25], ["N", "4b", 0, 0.2949, 0.25], ["N", "8c", 0.1478, 0.4273, 0.3046], ["H", "8c", 0.087, 0.2595, 0.2932], ["H", "8c", 0.1082, 0.4932, 0.3108], ["H", "8c", 0.2502, 0.3941, 0.3475], ["Cl", "4a", 0.3433, 0, 0], ["Cl", "8c", 0.1383, 0.2013, 0.5797], ["Cl", "8c", 0.1666, 0.1068, 0.3366]], "relaxed_in": "r²SCAN+rVV10", "before_relaxation": {"source": "a calculated one from the Materials Project", "space_group": "C222_1", "cell": {"a": 4.08, "b": 15.631, "c": 18.54}, "sites": [["Hg", "8c", 0.1467, 0.1338, 0.4623], ["C", "4b", 0, 0.3865, 0.25], ["N", "4b", 0, 0.3007, 0.25], ["N", "8c", 0.1302, 0.4293, 0.3056], ["H", "8c", 0.0686, 0.2661, 0.2938], ["H", "8c", 0.0788, 0.4924, 0.3132], ["H", "8c", 0.237, 0.398, 0.3474], ["Cl", "4a", 0.3557, 0, 0], ["Cl", "8c", 0.1175, 0.1992, 0.578], ["Cl", "8c", 0.1664, 0.1117, 0.3365]]}}, "notes_on_the_results": {"notes": ["Through its 5 Cl, Hg shares an edge with 1 Hg, and corners with 6 Hg (Hg–Cl–Hg 85 to 180°). Through its 3 N, C shares no corner.", "The strongest bonds, judged by their lengths, form chains and separate CH₆N₃ groups, and the shortest contact between those is H–Cl at 2.45 Å. Between atoms other than H it is Hg–Cl at 3.20 Å.", "The formation energy is relative to solid Hg, graphite, N₂ molecules, H₂ molecules and Cl₂ molecules.", "No moments survive from a start with parallel spins.", "The band gap is indirect, from the zone-boundary point k = (0, 1, 0) to Γ. The least direct gap lies at Γ. Here k is in the reciprocal axes of the conventional cell."]}, "run_times": {"relaxation_and_ground_state": ["The learned potential PET-MAD, first guess at the structure, which DFT may not use (34 atoms): 15 s on 4 vCPUs (Intel Xeon).", "r²SCAN+rVV10 single point, 2 runs (34 atoms): 20 s (12 k-points) and 2.4 min (24 k-points, spin-polarised) on 4 vCPUs.", "r²SCAN+rVV10 relaxation (34 atoms, 24 k-points, 10 steps): 88 s on 4 vCPUs (Intel Xeon 6975P-C).", "r²SCAN+rVV10 relaxation (34 atoms, 96 k-points, 2 steps): 4 s on one H100 GPU.", "r²SCAN+rVV10 single point with band energies, 3 runs (34 atoms, 20 k-points): from 23 s (bands at 20 k-points) to 1.9 min (bands at 82 k-points) on 4 vCPUs, summing to 2.9 min.", "r²SCAN+rVV10+SOC single point with band energies (34 atoms, 12 k-points, bands at 12 k-points): 16 s on 16 vCPUs (AMD EPYC).", "Together these used 33 vCPU-minutes and 4 s of an H100."]}}